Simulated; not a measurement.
{"formula": "LaCuZn2Al", "space_group": "Imm2", "property": "electric field gradients and quadrupole couplings", "method": {"name": "r²SCAN", "program": "dft", "known_error": "In our tests on 74 crystals, 83 quadrupole couplings of various elements lay typically 10% from the measured ones, and within 25% four times in five, though small ones can be far off."}, "notes": ["The gradients are for atoms at rest. Vzz is the tensor's principal value of largest size. A coupling is the size of eQVzz/h, for the isotope's tabulated quadrupole moment Q (Stone, IAEA, INDC(NDS)-0833, 2021). A site's number counts its element's sites in the structure's order."], "caution": "Some of these results are doubtful; see the notes after them.", "structure": {"cell": {"a": 4.21, "b": 4.244, "c": 10.662}, "sites": [["La", "2a", 0, 0, 0], ["Cu", "2a", 0, 0, 0.3798], ["Zn", "2a", 0, 0, 0.6135], ["Zn", "2b", 0, 0.5, 0.2536], ["Al", "2b", 0, 0.5, 0.7543]], "relaxed_in": "r²SCAN", "starting_structure": "a calculated one from the Alexandria database"}, "values": {"sites": {"La": {"Vzz_1e21_V_per_m2": 6.83, "asymmetry": 0.08, "isotope": "139La", "quadrupole_coupling_size_MHz": 34.0, "highest_NQR_line_MHz": 7.28}, "Cu": {"Vzz_1e21_V_per_m2": 0.62, "asymmetry": 0.14, "Vzz_axis": "along b", "isotope": "63Cu", "quadrupole_coupling_size_MHz": 3.29, "highest_NQR_line_MHz": 1.65}, "Zn1": {"Vzz_1e21_V_per_m2": 1.12, "asymmetry": 0.97, "isotope": "67Zn", "quadrupole_coupling_size_MHz": 3.32, "highest_NQR_line_MHz": 0.881}, "Zn2": {"Vzz_1e21_V_per_m2": 1.34, "asymmetry": 0.93, "isotope": "67Zn", "quadrupole_coupling_size_MHz": 3.94, "highest_NQR_line_MHz": 1.05}, "Al": {"Vzz_1e21_V_per_m2": -1.53, "asymmetry": 0.46, "isotope": "27Al", "quadrupole_coupling_size_MHz": 5.41, "highest_NQR_line_MHz": 1.57}}}, "ground_state": {"method": "r²SCAN", "program": "dft", "energy_above_hull_meV_per_atom": 41, "magnetic_order": "none"}, "notes_on_the_results": {"notes": ["By Löwdin's projections, Cu's d orbitals hold 9.73 electrons, and dxy + dx²−y² − (dxz + dyz)/2 − dz² is −0.01, with z along the axis of Vzz. These counts move charge from anions to cations, so they compare only between sites with like neighbours, and to about 0.03 electron. A positive imbalance makes Vzz more positive, but uneven p orbitals, which aren't counted, often outweigh it.", "At La, Zn1, Zn2 and Al, a coarser mesh of k-points may change the gradient by up to a quarter, or by 0.04 × 10²¹ V/m² where it is small.", "Where the asymmetry is near 1, Vzz's sign and axis say little."]}, "run_times": {"this_property": ["r²SCAN single point with electric field gradients (5 atoms, 4,000 k-points): 30 s on 16 vCPUs (AMD EPYC).", "r²SCAN single point with electric field gradients (5 atoms, 1,944 k-points): 34 s on 4 vCPUs (AMD EPYC).", "r²SCAN single point (5 atoms, 864 k-points): 21 s on 4 vCPUs (AMD EPYC).", "Together these used 12 vCPU-minutes."]}}